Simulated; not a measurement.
{"formula": "KLaS4", "space_group": "P4/nbm", "property": "spin–orbit splittings at the band edges", "method": {"name": "r²SCAN with spin–orbit coupling", "program": "dft", "known_error": "In our tests on 11 semiconductors with no atom heavier than tellurium, r²SCAN's split-off energies were typically 5% under the measured ones (in Carrier and Wei, arXiv:cond-mat/0403409), while its gaps are usually too narrow, and its spin splittings have had only one test against measurement (Sakano et al., arXiv:1205.3005)."}, "notes": ["The bands, and so the gap, were made self-consistent with spin–orbit coupling, with no atom moved.", "The crystal has an inversion, which with time reversal keeps every level twofold, so no band's spins are split.", "Coordinates of k are in the reciprocal axes of the conventional cell.", "The remaining notes are on the crystal's structure and ground state.", "The gap in r²SCAN+rVV10 is typically 20 to 30% too narrow, by our tests."], "values": {"r²SCAN_gap_without_the_coupling_eV": 1.68, "r²SCAN_gap_with_the_coupling_eV": 1.68, "valence_top_at": "Γ", "conduction_bottom_at": "near k = (0.27, 0.27, 0)", "valence_spin_splitting_meV": 0, "valence_spin_splitting_coefficient_α_eV_Å": 0, "conduction_spin_splitting_meV": 0, "conduction_spin_splitting_coefficient_α_eV_Å": 0}, "structure": {"origin_choice": 2, "cell": {"a": 6.11, "c": 7.974}, "sites": [["K", "2a", 0.25, 0.25, 0], ["La", "2b", 0.25, 0.25, 0.5], ["S", "8m", 0.1284, 0.8716, 0.2817]], "relaxed_in": "r²SCAN+rVV10", "starting_structure": "a calculated one, made by putting other elements into a structure from the Materials Project or the Crystallography Open Database and relaxing it with the learned potential PET-OMat"}, "ground_state": {"method": "r²SCAN+rVV10", "program": "dft", "energy_above_hull_meV_per_atom": 18, "magnetic_order": "none"}, "notes_on_the_results": {"notes": ["Without the coupling, neither edge is a threefold level that lies clear of the other bands, so no split-off energy is given."]}, "run_times": {"this_property": ["r²SCAN single point, 2 runs (12 atoms): 9 s (36 k-points) and 9 s (150 k-points) on 4 vCPUs (AMD EPYC).", "r²SCAN single point with band energies, 6 runs (12 atoms, 36 k-points): from 4 s (bands at 10 k-points) to 8 s (bands at 31 k-points) on 4 vCPUs (AMD EPYC), summing to 39 s.", "r²SCAN+SOC single point with band energies (12 atoms, 36 k-points, with a search for the band edges over many further k-points): 16 s on 16 vCPUs (Intel Xeon).", "Together these used 8.1 vCPU-minutes."]}}